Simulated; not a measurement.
{"formula": "PdCu4", "space_group": "P4_2/m", "property": "orbital make-up of the electronic states", "method": {"name": "r²SCAN, with Löwdin's projections of the states", "program": "our DFT code", "known_error": "In our tests on 61 crystals, our DFT code and VASP agreed within 0.05 eV on a centre and 1 point on a share nine times in ten, but another choice of orbitals often changes a share by 10 to 60% of itself, and typically moves a centre by 0.1 eV, or by 0.3 for an early metal's d and 0.7 for a metal's p."}, "notes": ["Our DFT code projects the states on free atoms' orbitals, made orthogonal by Löwdin's method, and our own script averages over energy, so counts and shares are approximate.", "A shell's centre is the mean energy of the middle 80% of its filled states, over all its element's atoms, and its marks are the means around their 10% and 90% points. Its count includes its share of the bonds, so a formally empty shell has one too.", "Energies are from the Fermi level, and states are counted down to −12 eV. A shell may have gaps between its marks, so its centre is a mean and needn't be a level. Weight in a distant band can pull a mark far out, and the centre too.", "Densities of states are of both spins, and are converged to about 5%, except beside narrow peaks and in dips. Those at the Fermi level are averaged over about 0.1 eV, so beside a steep edge they take in its tail."], "caution": "Some of these results are doubtful; see the notes after them.", "values": {"filled_shells": {"Pd 4d": {"electrons_per_atom": 9.5, "centre_eV": -3.11, "lower_mark_eV": -5.1, "upper_mark_eV": -1.1}, "Cu 3d": {"electrons_per_atom": 9.8, "centre_eV": -2.71, "lower_mark_eV": -4.3, "upper_mark_eV": -1.4}}, "states_at_the_fermi_level_per_eV_per_atom": 0.3, "mean_states_per_eV_per_atom_in_ranges_from_the_fermi_level": {"−1.5 to 0 eV": 1.02, "−0.3 to 0 eV": 0.33, "0 to 0.3 eV": 0.27, "0 to 1.5 eV": 0.27}, "shares_at_the_fermi_level_percent": {"Cu 3d": 29, "Pd 4d": 16, "the rest": 55}, "states_at_the_fermi_level_per_eV_per_atom_of_its_element": {"Pd 4d": 0.24, "Cu 3d": 0.11}}, "structure": {"cell": {"a": 5.827, "c": 7.197}, "sites": [["Pd", "4j", 0.2084, 0.3976, 0], ["Cu", "2a", 0, 0, 0], ["Cu", "2f", 0.5, 0.5, 0.25], ["Cu", "4j", 0.3953, 0.809, 0], ["Cu", "8k", 0.0966, 0.7029, 0.2507]], "relaxed_in": "r²SCAN", "starting_structure": "a calculated one from the Materials Project"}, "ground_state": {"method": "r²SCAN", "program": "our DFT code", "energy_above_hull_meV_per_atom": 14, "magnetic_order": "none"}, "notes_on_the_results": {"notes": ["Within 1.5 eV of the Fermi level the density of states, per eV and atom and averaged over about 0.1 eV, is highest (2.95) at the lower end of that range. Within 1.5 eV of the Fermi level it is lowest (0.22) at +0.65 eV.", "The rest of the states lies in shells that aren't named, such as most elements' outer s, or in no orbital, as between the atoms. At the Fermi level it is so large that the named shells are a poor description. Most metals' empty p shells aren't projected on, so their neighbours' counts and shares take in part of that weight."]}, "run_times": {"this_property": ["Our DFT code, r²SCAN single point with density of states (20 atoms, 180 k-points, 1,089-point k-mesh for the density of states): 52 s on 16 vCPUs (AMD EPYC)."]}}